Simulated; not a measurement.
{"formula": "BaScF6", "space_group": "R-3m", "property": "band gap", "method": {"name": "HSE06, without phonons or spin–orbit coupling", "program": "dft", "known_error": "In our tests HSE06 and r²SCAN disagreed on which magnets are half-metals, as on Co₂MnSi and Co₂FeSi, and we have no test of one spin's gap against measurement."}, "notes": ["HSE06 exaggerates a metal's splitting of the spins, and can make a half-metal of one that really has no such gap, or no moments.", "The calculation keeps the crystal's symmetry, so it could miss a gap that needs orbitals or charges to order, or atoms to pair.", "The remaining notes are on the crystal's structure and ground state.", "r²SCAN can give a metal moments that are too large, or that the real one lacks, and can choose the wrong order."], "caution": "The crystal's structure or ground state is in some doubt; see the notes after the results.", "values": {"band_gap_eV": 0.0, "gap_of_one_spin_eV": 9.82, "sizes_of_the_largest_moments_within_atomic_spheres_μB": {"F": 0.17}}, "structure": {"cell": {"a": 7.426, "c": 7.579}, "sites": [["Ba", "3a", 0, 0, 0], ["Sc", "3b", 0, 0, 0.5], ["F", "18h", 0.1213, 0.8787, 0.6674]], "relaxed_in": "r²SCAN", "starting_structure": "a calculated one from the Alexandria database"}, "ground_state": {"method": "r²SCAN", "program": "dft", "energy_above_hull_meV_per_atom": 129, "band_gap_eV": 0.0, "magnetic_order": "ferromagnetic", "kind_of_order_is_decided_in_this_method": false}, "notes_on_the_results": {"notes": ["The bands touch, cross or nearly do, so any gap is under 0.05 eV.", "The band edges aren't followed once the gap has closed, so how far the bands overlap or have crossed is unknown.", "It is a half-metal in HSE06: the majority spin has a gap of 9.82 eV, with the Fermi level about 1.2 eV above the gap's lower edge.", "In r²SCAN it is a half-metal too.", "The remaining notes are on the crystal's structure and ground state.", "The magnetic order is undecided, since the lowest states are too close to rank with confidence.", "The crystal's carriers and moments are those of holes in its anions' p bands. A functional without exact exchange spreads such holes too far, and so can a hybrid on the same symmetric structure. A real crystal would probably trap them, on single anions or in bonds between two, and not be a magnetic metal."]}, "run_times": {"this_property": ["HSE06 single point with band energies (8 atoms, 128 k-points, bands at 5 k-points, spin-polarised): 33 s on 16 vCPUs (AMD EPYC)."]}}